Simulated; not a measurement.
{"formula": "Y12Ni6P", "space_group": "Im-3", "property": "Bader charges", "method": {"name": "r²SCAN, with Bader's analysis of the density", "program": "our DFT code", "known_error": "In our tests on over 100 crystals, our DFT code's and VASP's mean charges of an element differed by 0.01 e in the median, and by about 0.3 e at most, in perchlorates, where our DFT code's match a calculation with all the electrons."}, "notes": ["A Bader charge is not an oxidation state: in a salt it's usually smaller, and in an alloy it also counts how the atoms share the space.", "Our own script averages the atoms' charges, and gives any maximum of the density on a bond between two like atoms of a non-metal or metalloid to those atoms.", "Electrons between the atoms, as in an electride, count as an atom's unless the density has a maximum there."], "caution": "Some of these results are doubtful; see the notes after them.", "values": {"mean_charges_e": {"Y": null, "Ni": -1.9, "P": -2.1}, "mean_basin_volumes_Å3": {"Y": 20.1, "Ni": 25.7, "P": 39.9}, "electrons_outside_the_atoms_per_formula_unit": null}, "structure": {"cell": {"a": 9.646}, "sites": [["Y", "24g", 0, 0.1874, 0.3036], ["Ni", "12e", 0.1246, 0, 0.5], ["P", "2a", 0, 0, 0]], "relaxed_in": "r²SCAN", "starting_structure": "a calculated one from the Alexandria database"}, "ground_state": {"method": "r²SCAN", "program": "our DFT code", "energy_above_hull_meV_per_atom": 82, "magnetic_order": "none"}, "notes_on_the_results": {"notes": ["The density has maxima away from the nuclei, whose 1.32 electrons per formula unit belong to no atom.", "Some are so faint that a small change of the density could remove them. Y has +1.24 e with them and about +1.13 without, so its charge is not settled.", "The basins leave out 3% of the cell, where the density is under 0.001 electrons per bohr³ or belongs to no atom."]}, "run_times": {"this_property": ["Our DFT code, r²SCAN single point with Bader charges (19 atoms, 6×6×6 k-mesh): 74 s on 4 vCPUs (Intel Xeon)."]}}